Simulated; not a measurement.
{"material": "amorphous Sc₀.₉Nd₀.₁O₁.₂₉N₀.₁₄ on GaN", "family": "amorphous insulators on GaN and silicon carbide", "design": {"channel": "GaN", "host": "Sc", "guest": "Nd", "share": 0.1, "nitrogen": 0.1}, "what": "one cell of amorphous Sc₀.₉Nd₀.₁O₁.₂₉N₀.₁₄", "formula": "Nd4Sc38N6O54", "method": "Quenched from the melt with the learned potential PET-MAD, which also gave the vibrations, and relaxed with its cell in r²SCAN (our DFT code). The gap with vibrations is from one snapshot, so its difference from the gap at rest is noisy. A gap is at Γ. It passes over one filled level for every 20 anions, and up to as many empty ones that are spread over fewer than ten atoms. The optical permittivity is from r²SCAN in VASP.", "check_against_measurements": {"summary": "Barriers for holes were compared with 18 photoemission values from three groups, mostly of simple oxides on GaN. A change of insulator within one group's values was 0.63 eV off, against 1.03 eV for predicting no change, but among the metal oxides alone it was hardly better than predicting no change. Barriers for electrons failed the same check (1.6 eV off, no better than no change), and oxynitrides, the interface's own dipole and the other properties are unchecked.", "properties": {"barrier for holes": {"bar": "missed, with an error in a change of 0.63 eV, where 0.5 was allowed and predicting no change gives 1.03", "least_change_taken_as_resolved": "0.65 eV"}}, "failed": {"barrier for electrons": "an error in a change of 1.63 eV, against a bar of 0.50 and 1.60 for predicting no change"}}, "known_limit": "Against 12 measured cases on GaN and SiC, ten of this method's conduction edges were within about 0.8 eV, as often high as low. MgO's was about 3 eV too low, and that of an oxide of Al and Ti 1.5 eV too high. So a change in the barrier for electrons between insulators was no better than predicting none. Where our DFT code holds a lanthanide's 4f shell in the core, it uses pslibrary's PAW files with an added f projector. That projector was set by agreement with VASP, so a repeat in VASP isn't wholly independent.", "caveats": ["The learned potential treated Nd as La. DFT has Nd with its 4f shell in the core, so the edges leave out any 4f levels.", "By our own rule, a cell is partly crystallised if its cations' strongest Bragg peak is over half a perfect crystal's. Glassy ones have 0.15 to 0.4 of it, and some lie between.", "The hybrid's gaps of these glasses can miss those of real films by about 2 eV either way. Silica's is 9.9 eV against a measured 8.9 (Afanas'ev and Stesmans, 2000), and MgO's barriers on GaN are 2.3 eV for holes and 0.1 for electrons, against a measured 1.2 and 2.8 (Supardan and colleagues, 2019)."], "quench_ps": 13.8, "partly_crystallised": false, "gap_ev": {"r2scan": 3.347, "hse06": 4.333, "dielectric_dependent_pbe0": 4.891, "dielectric_dependent_pbe0_with_vibrations": 4.69}, "cations": {"Nd": {"anions_around": 6.5, "median_bond_angstrom": 2.453}, "Sc": {"anions_around": 5.763, "median_bond_angstrom": 2.112}}, "largest_force_left_ev_angstrom": 0.04, "structure_from_learned_potential": {"lattice_angstrom": [[11.064, 0.0, 0.0], [0.0, 11.064, 0.0], [0.0, 0.0, 11.064]], "sites_fractional": [["Nd", 0.3128, 0.2118, 0.9649], ["Sc", 0.875, 0.9908, 0.108], ["O", 0.5086, 0.1759, 0.9137], ["Sc", 0.0634, 0.4999, 0.9235], ["Sc", 0.8645, 0.2868, 0.2695], ["O", 0.0098, 0.6531, 0.7425], ["O", 0.0596, 0.8386, 0.9486], ["Sc", 0.9183, 0.7508, 0.865], ["O", 0.2377, 0.7294, 0.209], ["O", 0.1102, 0.0464, 0.5324], ["Nd", 0.5741, 0.4321, 0.1779], ["N", 0.1999, 0.6219, 0.9899], ["O", 0.7893, 0.9386, 0.2657], ["Sc", 0.7474, 0.2682, 0.5765], ["Sc", 0.4036, 0.5805, 0.9045], ["Sc", 0.9876, 0.9192, 0.6069], ["Sc", 0.5556, 0.3307, 0.817], ["Sc", 0.6427, 0.1696, 0.0381], ["O", 0.6787, 0.2049, 0.7353], ["O", 0.1522, 0.2782, 0.5919], ["Sc", 0.4733, 0.3223, 0.5311], ["O", 0.5825, 0.9301, 0.419], ["O", 0.6252, 0.4079, 0.6127], ["O", 0.9276, 0.1557, 0.8465], ["O", 0.0175, 0.8865, 0.201], ["Sc", 0.2178, 0.3824, 0.4411], ["O", 0.8011, 0.8288, 0.0441], ["N", 0.6205, 0.9422, 0.704], ["Nd", 0.4409, 0.0884, 0.323], ["O", 0.9515, 0.3861, 0.1311], ["Sc", 0.1559, 0.6632, 0.3694], ["Sc", 0.2322, 0.7904, 0.8723], ["N", 0.7667, 0.4352, 0.3009], ["Sc", 0.8922, 0.2809, 0.9823], ["Sc", 0.7456, 0.0118, 0.4435], ["O", 0.3835, 0.0001, 0.574], ["O", 0.5826, 0.5186, 0.8401], ["O", 0.0387, 0.0755, 0.0544], ["N", 0.1681, 0.8597, 0.7072], ["Sc", 0.9666, 0.5083, 0.6336], ["Sc", 0.2734, 0.5449, 0.1479], ["O", 0.3452, 0.2469, 0.4196], ["O", 0.0546, 0.2752, 0.3356], ["O", 0.7842, 0.6896, 0.3096], ["Sc", 0.0002, 0.1915, 0.4979], ["Sc", 0.752, 0.5272, 0.933], ["O", 0.9135, 0.9174, 0.7809], ["O", 0.2501, 0.1437, 0.1588], ["O", 0.2754, 0.9587, 0.3234], ["Sc", 0.7099, 0.5637, 0.4174], ["Sc", 0.2596, 0.1368, 0.6338], ["O", 0.0972, 0.5481, 0.5134], ["Sc", 0.0769, 0.7291, 0.0976], ["Sc", 0.3832, 0.785, 0.0959], ["O", 0.8171, 0.1754, 0.1279], ["O", 0.9223, 0.3239, 0.6142], ["Sc", 0.6967, 0.7919, 0.184], ["O", 0.5422, 0.8586, 0.1236], ["O", 0.437, 0.5902, 0.0916], ["Sc", 0.2884, 0.4206, 0.7147], ["O", 0.8285, 0.1843, 0.4128], ["O", 0.2556, 0.3722, 0.12], ["O", 0.4221, 0.7657, 0.912], ["O", 0.8713, 0.0822, 0.6048], ["O", 0.0844, 0.3111, 0.9548], ["O", 0.5967, 0.17, 0.5073], ["O", 0.8062, 0.5684, 0.5744], ["Sc", 0.2334, 0.9092, 0.4911], ["Sc", 0.1727, 0.6877, 0.6405], ["Sc", 0.0543, 0.0126, 0.8778], ["Sc", 0.532, 0.1022, 0.6709], ["O", 0.1739, 0.1351, 0.7984], ["O", 0.7293, 0.0324, 0.9511], ["O", 0.5414, 0.5328, 0.3538], ["O", 0.9401, 0.618, 0.0074], ["N", 0.4062, 0.2465, 0.6884], ["O", 0.2964, 0.6174, 0.7556], ["O", 0.7499, 0.6804, 0.8224], ["O", 0.89, 0.4244, 0.8605], ["O", 0.3006, 0.7358, 0.4933], ["Sc", 0.414, 0.5964, 0.4606], ["Sc", 0.6603, 0.5842, 0.6807], ["Nd", 0.6221, 0.8497, 0.9021], ["Sc", 0.5236, 0.8588, 0.5681], ["O", 0.1119, 0.4418, 0.7554], ["O", 0.6909, 0.341, 0.9807], ["O", 0.3799, 0.3993, 0.8775], ["O", 0.0733, 0.8029, 0.4652], ["N", 0.3515, 0.458, 0.5515], ["O", 0.0126, 0.6456, 0.2567], ["Sc", 0.1167, 0.2723, 0.1532], ["Sc", 0.0432, 0.2741, 0.7636], ["O", 0.2712, 0.5243, 0.3337], ["O", 0.5426, 0.2131, 0.1805], ["Sc", 0.1757, 0.9817, 0.1662], ["Sc", 0.8675, 0.5515, 0.1888], ["Sc", 0.7873, 0.0553, 0.7697], ["Sc", 0.9237, 0.8103, 0.3428], ["O", 0.8505, 0.876, 0.4935], ["O", 0.2703, 0.9128, 0.0257], ["O", 0.5602, 0.6755, 0.5625], ["O", 0.7066, 0.5887, 0.0965]]}, "structure_after_r2scan": {"lattice_angstrom": [[10.86, -0.059, -0.092], [-0.059, 11.115, -0.03], [-0.092, -0.03, 11.168]], "sites_fractional": [["Nd", 0.3004, 0.2193, 0.9714], ["Sc", 0.874, 0.9827, 0.0974], ["O", 0.5051, 0.1919, 0.9312], ["Sc", 0.0685, 0.5018, 0.915], ["Sc", 0.8687, 0.2813, 0.2787], ["O", 0.0185, 0.6476, 0.7566], ["O", 0.0606, 0.832, 0.9509], ["Sc", 0.9123, 0.7476, 0.8689], ["O", 0.2382, 0.7268, 0.2116], ["O", 0.1216, 0.0438, 0.5146], ["Nd", 0.5713, 0.425, 0.1809], ["N", 0.209, 0.6182, 0.9938], ["O", 0.7823, 0.9243, 0.2507], ["Sc", 0.7448, 0.279, 0.5584], ["Sc", 0.3888, 0.5784, 0.9036], ["Sc", 0.993, 0.9285, 0.6093], ["Sc", 0.5385, 0.3145, 0.8092], ["Sc", 0.6476, 0.1703, 0.0462], ["O", 0.6778, 0.2057, 0.7134], ["O", 0.1589, 0.2675, 0.5955], ["Sc", 0.4746, 0.3397, 0.5076], ["O", 0.567, 0.9409, 0.4168], ["O", 0.6367, 0.4219, 0.579], ["O", 0.9168, 0.1587, 0.8682], ["O", 0.0154, 0.8829, 0.2018], ["Sc", 0.2074, 0.3881, 0.4474], ["O", 0.804, 0.82, 0.0283], ["N", 0.6125, 0.9448, 0.699], ["Nd", 0.4288, 0.1073, 0.3189], ["O", 0.9572, 0.3854, 0.1556], ["Sc", 0.1506, 0.6642, 0.3714], ["Sc", 0.233, 0.7935, 0.8749], ["N", 0.7649, 0.4258, 0.3129], ["Sc", 0.905, 0.2817, 0.0018], ["Sc", 0.7326, 0.0128, 0.4006], ["O", 0.3772, 0.9999, 0.561], ["O", 0.5904, 0.494, 0.8306], ["O", 0.037, 0.0566, 0.0408], ["N", 0.1591, 0.8809, 0.7172], ["Sc", 0.969, 0.513, 0.6366], ["Sc", 0.2872, 0.5513, 0.155], ["O", 0.3414, 0.2714, 0.3982], ["O", 0.0621, 0.287, 0.3494], ["O", 0.7741, 0.6844, 0.3162], ["Sc", 0.0112, 0.1885, 0.5007], ["Sc", 0.7513, 0.5139, 0.9364], ["O", 0.899, 0.9119, 0.7817], ["O", 0.2406, 0.1502, 0.1609], ["O", 0.2826, 0.9567, 0.3028], ["Sc", 0.702, 0.5529, 0.4289], ["Sc", 0.2501, 0.1121, 0.6483], ["O", 0.0986, 0.5565, 0.52], ["Sc", 0.0745, 0.7228, 0.0986], ["Sc", 0.389, 0.7887, 0.0955], ["O", 0.8274, 0.165, 0.1379], ["O", 0.9189, 0.3346, 0.6026], ["Sc", 0.6996, 0.7684, 0.1659], ["O", 0.5532, 0.8554, 0.1143], ["O", 0.4484, 0.5948, 0.0947], ["Sc", 0.2784, 0.3834, 0.707], ["O", 0.8358, 0.1731, 0.4233], ["O", 0.2976, 0.3761, 0.1303], ["O", 0.4268, 0.7632, 0.9157], ["O", 0.9393, 0.1031, 0.6513], ["O", 0.0964, 0.3224, 0.9872], ["O", 0.5895, 0.1842, 0.4791], ["O", 0.81, 0.5848, 0.5811], ["Sc", 0.2361, 0.9126, 0.463], ["Sc", 0.1717, 0.7029, 0.6413], ["Sc", 0.0509, 0.0069, 0.8681], ["Sc", 0.5327, 0.102, 0.6324], ["O", 0.1696, 0.1455, 0.8093], ["O", 0.7221, 0.0316, 0.9494], ["O", 0.5261, 0.4981, 0.3687], ["O", 0.9424, 0.6094, 0.009], ["N", 0.4094, 0.2362, 0.6779], ["O", 0.2894, 0.6446, 0.7614], ["O", 0.7394, 0.676, 0.8277], ["O", 0.8933, 0.4129, 0.8666], ["O", 0.3032, 0.7428, 0.4948], ["Sc", 0.4087, 0.5955, 0.4651], ["Sc", 0.6593, 0.5851, 0.6823], ["Nd", 0.6216, 0.8499, 0.8949], ["Sc", 0.5179, 0.8558, 0.5623], ["O", 0.105, 0.4254, 0.7551], ["O", 0.7077, 0.3416, 0.0106], ["O", 0.3677, 0.397, 0.8683], ["O", 0.0699, 0.8042, 0.4686], ["N", 0.3479, 0.4618, 0.5634], ["O", 0.0058, 0.6492, 0.2605], ["Sc", 0.1401, 0.2998, 0.1749], ["Sc", 0.0122, 0.2637, 0.7545], ["O", 0.2612, 0.5245, 0.3386], ["O", 0.5522, 0.2104, 0.19], ["Sc", 0.1707, 0.9823, 0.153], ["Sc", 0.8653, 0.542, 0.2005], ["Sc", 0.7827, 0.0601, 0.7748], ["Sc", 0.9162, 0.8125, 0.3441], ["O", 0.8522, 0.912, 0.4835], ["O", 0.2768, 0.9157, 0.0232], ["O", 0.5612, 0.6749, 0.5554], ["O", 0.7085, 0.5812, 0.1014]]}, "run_times": ["r²SCAN and HSE06 on the channel's crystal in our DFT code (4 atoms): 11 s on 16 vCPUs (Intel Xeon).", "melt, quench and vibrations of the glass with PET-MAD, 6 runs (102 atoms): 1,463 to 1,666 s each on 4 vCPUs (AMD EPYC, Intel Xeon).", "r²SCAN relaxation of the glass in our DFT code, 6 runs (102 atoms): 196 to 900 s each on 16 vCPUs (AMD EPYC, Intel Xeon).", "levels of the glass in our DFT code, once with HSE06 and twice with dielectric-dependent PBE0, 6 runs (102 atoms): 392 to 574 s each on 16 vCPUs (Intel Xeon).", "melt and quench of the insulator on the channel with PET-MAD, 10 runs (293 atoms): 1,364 to 2,075 s each on 16 vCPUs (AMD EPYC).", "r²SCAN relaxation of the stack in our DFT code, 10 runs (383 atoms): 501 to 1,733 s each on 16 vCPUs (Intel Xeon)."]}